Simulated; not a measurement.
{"formula": "Mn3P4", "space_group": "C2/m", "property": "relaxed structure and formation energy", "method": {"name": "r²SCAN", "program": "dft", "known_error": "On magnetic metals in our tests, it missed measured formation enthalpies by 0.08 eV per atom and volumes by 2% on average. Its competing phases and elements may have used any of our builds. Put on one zero, their energies agreed within 0.13 meV per atom in nine of ten, but about one magnetic run in fifty ended in another state."}, "notes": ["A learned potential took the relaxation's first steps, and DFT finished it. No distortion of lower symmetry was looked for, except any that an order of spins or orbitals brings, so the crystal may be unstable against one.", "The hull is built from a list of measured and predicted phases of these elements, in the same method. Most of those were relaxed by a learned potential and then loosely by DFT, which in a few left the potential's cell as it was.", "In our tests the cohesive energies of 22 transition metals missed by 0.4 eV per atom on average, and a compound carries its elements' errors in proportion.", "The states at the Fermi level are averaged over about 0.1 eV.", "A label such as Mn1 counts that element's sites, in the structure's order.", "The formation energy is relative to antiferromagnetic δ-Mn (lower in r²SCAN than its usual form) and black P (measured enthalpies usually start from red P or else from white P, which lies higher).", "Our list of phases has no other structure of this formula, so none was compared.", "r²SCAN can give a metal moments that are too large, or that the real one lacks, and can choose the wrong order."], "values": {"formation_energy_eV_per_atom": -0.44, "energy_above_hull_meV_per_atom": 68, "cohesive_energy_eV_per_atom": 3.76, "band_gap_eV": 0.0, "states_at_fermi_level_per_eV_per_atom": 0.31, "unenhanced_sommerfeld_coefficient_mJ_per_K2_per_mol_of_atoms": 0.73, "density_g_per_cm3": 5.03, "volume_Å3_per_atom": 13.61, "magnetic_order": "antiferromagnetic", "kind_of_order_is_decided_in_this_method": true, "net_moment_μB_per_formula_unit": 0.0, "dimensions_of_bonding": 3, "is_polar": false, "nearest_neighbours_Å": {"Mn–P": 2.31}, "neighbours": {"Mn1": "6 P at 2.34 Å and 2 Mn at 2.64 Å [MnP₆ octahedron, angles 84 to 96°]", "Mn2": "6 P at 2.31 to 2.41 Å and 3 Mn (1 at 2.64 and 2 at 2.89 Å) [MnP₆ octahedron, angles 72 to 105°]", "P1": "4 Mn (2 at 2.31, 1 at 2.34 and 1 at 2.41 Å) and 1 P at 2.34 Å", "P2": "5 Mn (2 at 2.34, 1 at 2.36 and 2 at 2.40 Å) and 2 P at 2.80 Å"}, "lowest_mixture_of_other_formulas": [{"formula": "MnP", "space_group": "Pnma", "share_of_atoms": 0.762, "formation_energy_eV_per_atom": -0.558, "structure_is_from": "the Materials Project"}, {"formula": "MnP4", "space_group": "P-1", "share_of_atoms": 0.238, "formation_energy_eV_per_atom": -0.347, "structure_is_from": "the Materials Project"}], "energy_above_that_mixture_meV_per_atom": 68}, "structure": {"cell": {"a": 11.209, "b": 3.265, "c": 5.852, "beta": 117.17}, "sites": [["Mn", "2a", 0, 0, 0], ["Mn", "4i", 0.2603, 0, 0.3063], ["P", "4i", 0.0895, 0, 0.4485], ["P", "4i", 0.3558, 0, 0.0202]], "relaxed_in": "r²SCAN", "before_relaxation": {"source": "a guess, made by putting other elements into another crystal's structure, and relaxing or resizing it with learned potentials", "space_group": "C2/m", "cell": {"a": 11.33, "b": 2.86, "c": 5.747, "beta": 115}, "sites": [["Mn", "2a", 0, 0, 0], ["Mn", "4i", 0.2594, 0, 0.3097], ["P", "4i", 0.0877, 0, 0.4369], ["P", "4i", 0.3532, 0, 0.028]]}}, "notes_on_the_results": {"notes": ["Through its 6 P, Mn1 shares faces with 2 Mn, edges with 2 Mn, and corners with 12 Mn (Mn–P–Mn 121 to 126°). Through its 6 P, Mn2 shares a face with 1 Mn, edges with 6 Mn, and corners with 6 Mn (Mn–P–Mn 121 to 126°)."]}, "run_times": {"relaxation_and_ground_state": ["The learned potential PET-OMat, first guess at the structure, which DFT may not use (7 atoms): 12 s on 4 vCPUs (AMD EPYC).", "r²SCAN single point, 3 runs (7 atoms): from 8 s (540 k-points, light settings) to 18 s (108 k-points, spin-polarised) on 4 vCPUs (AMD EPYC), summing to 35 s.", "r²SCAN single point, 43 runs (spin-polarised): from 7 s (7 atoms, 480 k-points, light settings) to 28 s (14 atoms, 560 k-points) on 16 vCPUs, summing to 8.7 min.", "r²SCAN relaxation, 13 runs (spin-polarised): from 11 s (14 atoms, 225 k-points, 3 steps) to 50 s (14 atoms, 240 k-points, 9 steps) on 16 vCPUs (AMD EPYC), summing to 5.3 min.", "r²SCAN single point with band energies (14 atoms, 504 k-points, bands at 332 k-points, spin-polarised): 30 s on 16 vCPUs (AMD EPYC).", "Together these used 3.9 vCPU-hours."]}}